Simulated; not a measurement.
{"formula": "In4AsP3", "space_group": "P-43m", "property": "vacancy", "of": {"defect": "As vacancy", "charge": 0}, "method": {"name": "r²SCAN+rVV10 supercell, relaxed in a fixed cell", "program": "dft", "known_error": "In 25 pure metals the vacancy's energy was 0.3 eV from the measured one on average and up to 1.1 eV off, and five vacancies other than O's in compounds with a gap were 0.2 to 1.1 eV too low; no alloy or metallic compound was checked, and of magnetic compounds only two oxides, whose O vacancies were 0.3 and 0.9 eV too high."}, "notes": ["It is in a supercell of 64 atoms that repeats every 11.9 Å.", "In the compound the chemical potential of As is at most its element's, and wherever it is lower, the vacancy costs less by as much.", "This functional tends to spread electrons that may really be localised, with a distortion and a deep level, and no starting structure was made to localise one.", "Only the neutral defect was calculated, though in a crystal with a gap a charged one may cost less."], "caution": "Some of these results are doubtful; see the notes after them.", "structure": {"cell": {"a": 5.934}, "sites": [["In", "4e", 0.2539, 0.2539, 0.2539], ["As", "1a", 0, 0, 0], ["P", "3c", 0, 0.5, 0.5]], "relaxed_in": "r²SCAN+rVV10", "starting_structure": "an ordered model of a disordered alloy, made by putting other elements into a structure from the Materials Project or the Crystallography Open Database and relaxing it with the learned potential PET-OMat"}, "values": {"formation_energy_with_its_atom_put_in_its_element_eV": 3.09, "the_same_with_no_atom_moved_eV": 3.27, "element_as": "grey As (space group R-3m)", "change_of_net_moment_muB": null}, "ground_state": {"method": "r²SCAN+rVV10", "program": "dft", "energy_above_hull_meV_per_atom": 4, "magnetic_order": "none"}, "notes_on_the_results": {"notes": ["In the unrelaxed cell, electrons or holes crowd the bands, for which our own rough estimate has taken 0.25 eV off. Without such corrections, relaxing gains 0.42 eV.", "Relaxing moves the nearest atoms: 4 In by 0.31 Å inwards on average.", "It has a moment of 0.35 μB. This cell's electrons don't divide between the spins in whole numbers, as a lone defect's would, so its moment is unsure. The crystal's gap in r²SCAN+rVV10 is 0.81 eV, and the vacancy leaves 1.0 electrons in the conduction band or near it. Electrons or holes crowd the band of so small a cell, and an estimate of that, 0.03 eV, has been taken off the energy. Even so, the vacancy's energy can lie 0.5 eV from a lone one's.", "A learned potential (PET-OMat) gave DFT its first guess, and found no other low minimum by pushing the atoms around this vacancy. From the undistorted crystal, DFT reached the same energy.", "The remaining notes are on the crystal's structure and ground state.", "At its size, the gap in r²SCAN+rVV10 is typically 20 to 40% too narrow, by our tests, and can be under half the real one."]}, "run_times": {"this_property": ["The learned potential PET-OMat, relaxations of a supercell with a vacancy (63 atoms, 1 defect position): 30 s on 16 vCPUs (AMD EPYC).", "r²SCAN+rVV10 relaxation in a fixed cell, 5 runs (2×2×2 k-mesh): from 25 s (63 atoms, 4 steps) to 46 s (63 atoms, spin-polarised, 2 steps) on 16 vCPUs (AMD EPYC), summing to 2.9 min.", "r²SCAN+rVV10 single point, 6 runs (63 atoms, spin-polarised): from 32 s (2×2×2 k-mesh) to 81 s (32 k-points) on 16 vCPUs (AMD EPYC), summing to 4.5 min.", "r²SCAN+rVV10 single point (8 atoms, 4×4×4 k-mesh): 8 s on 4 vCPUs (AMD EPYC).", "Together these used 2.1 vCPU-hours.", "Its runs, timed or not, include those on the perfect crystal, but not any shared ones behind its element's energy."]}}